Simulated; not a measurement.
{"property": "segregation of a dopant, solute or vacancy to a planar fault", "host": "Pt", "host_structure": "fcc", "fault": "intrinsic stacking fault on (1 1 1)", "guest": "Mo on a site of Pt", "series": ["Guests on sites of Pt at the intrinsic stacking fault on (1 1 1) in fcc Pt"], "definition": "A segregation energy is that of the cell with the guest at a site, less that with it at the reference, 12.6 Å from the fault's middle. A negative one means that the fault binds the guest.", "method": "r²SCAN, with plane waves and PAW, in a fixed periodic cell of 132 sites, in which the faults lie 25 Å apart and the guest 9.7 Å from its images. The learned potential PET-MAD, which knows no charge, relaxed 15 starts, with the guest or its neighbours pushed off each site. r²SCAN relaxed every atom, from each ideal site, keeping each start's symmetry. The plane waves faded out smoothly about a cutoff of 570 eV, with Gaussian smearing of 0.2 eV, and energies are taken to zero width. It was relaxed on 4×4×1 k-points, and its energy is on 7×7×2. The DFT code's search for lower electronic states ran on each final structure, on the coarser mesh, and included magnetic ones. PBEsol and RPBE repeated the main sites as single points on r²SCAN's structures, at 330 and 330 eV. The structures were scaled by 0.994 for PBEsol and 1.013 for RPBE, which brings the pure host to that functional's own volume. There is no spin–orbit coupling, and no vibration or temperature. Neighbours are listed out to 3.40 Å, or to 1.22 times the nearest one's distance if that is more.", "known_errors": "No segregation energy has been checked directly. The changes that they imply in an intrinsic fault's energy missed their check against four measured alloys of Cu and Ag, with 5 to 10% of solute: all fell, as measured, but the median error was 75% (8 mJ/m²), and the three of Cu fell too far. Wider or longer cells, or denser k-meshes, moved the energies of ten substitutional solutes in nonmagnetic elemental metals by 0.005 eV (5%) on average, and at most by 0.02. Larger cells weren't tried in compounds. A search with three times the starts and no symmetry changed one of 13 cases drawn at random, none of them an interstitial, by over 0.01 eV. That was Ni in TiN, by 0.06, which can leave its site in several directions. A metal's expansion is an estimate, corrected by the finer mesh's stress and a guessed stiffness, and can differ by 0.05 Å from its relaxed structure's.", "segregation_energy_on_the_site_nearest_the_fault's_middle_eV": {"r2SCAN": -0.06, "PBEsol": -0.068, "RPBE": -0.055}, "agreement": "The methods agree on the sign. They span 0.013, or 21% of their mean size.", "sites": [{"height_ang": -1.17, "segregation_energy_eV": {"r2SCAN": -0.06, "PBEsol": -0.068, "RPBE": -0.055}, "r2SCAN": {"without_the_guest": {"stacking": "hexagonal", "neighbours_ang": "6 Pt at 2.787, 3 Pt at 2.806, 3 Pt at 2.832", "bader_charge_e": -0.01}, "neighbours_ang": "3 Pt at 2.746, 6 Pt at 2.752, 3 Pt at 2.760", "move_off_the_site_ang": 0.03, "bader_charge_e": 1.36, "segregation_on_the_coarser_mesh_eV": -0.024}}, {"height_ang": -3.46, "segregation_energy_eV": {"r2SCAN": -0.027, "PBEsol": -0.035, "RPBE": -0.03}, "r2SCAN": {"without_the_guest": {"stacking": "cubic", "neighbours_ang": "3 Pt at 2.781, 6 Pt at 2.787, 3 Pt at 2.806", "bader_charge_e": 0.01}, "neighbours_ang": "9 Pt at 2.744, 3 Pt at 2.748", "move_off_the_site_ang": 0.04, "bader_charge_e": 1.37, "segregation_on_the_coarser_mesh_eV": -0.032}}, {"height_ang": -5.73, "segregation_energy_eV": {"r2SCAN": -0.034}, "r2SCAN": {"without_the_guest": {"stacking": "cubic", "neighbours_ang": "6 Pt at 2.783, 6 Pt at 2.787", "bader_charge_e": 0.0}, "neighbours_ang": "3 Pt at 2.726, 9 Pt at 2.744", "move_off_the_site_ang": 0.01, "bader_charge_e": 1.38, "segregation_on_the_coarser_mesh_eV": -0.059}}, {"height_ang": -10.28, "segregation_energy_eV": {"r2SCAN": 0.01}, "r2SCAN": {"without_the_guest": {"stacking": "cubic", "neighbours_ang": "12 Pt at 2.787", "bader_charge_e": 0.0}, "neighbours_ang": "6 Pt at 2.736, 6 Pt at 2.745", "move_off_the_site_ang": 0.0, "bader_charge_e": 1.37, "segregation_on_the_coarser_mesh_eV": 0.012}}, {"height_ang": -12.56, "role": "the reference", "stands_at_eV": 0.0, "r2SCAN": {"without_the_guest": {"stacking": "cubic", "neighbours_ang": "12 Pt at 2.787", "bader_charge_e": 0.0}, "neighbours_ang": "6 Pt at 2.736, 6 Pt at 2.745", "move_off_the_site_ang": 0.0, "bader_charge_e": 1.37}}], "change_in_the_fault's_energy_for_each_percent_of_those_sites_mJ_per_m2": {"about": "It's an estimate for dilute guests spread at random, with no segregation. One part sums the energies on the 6 atomic planes of Pt nearest the fault, and is uncertain by about 1.4, from the reference alone. The other is from the fault's own stress, as each per cent changes the lattice by −0.008%, taken as alike along all axes.", "r2SCAN": -6.1, "its_parts": {"from_the_sites": -5.8, "from_the_lattice": -0.3}}, "relaxation_volume_at_the_reference_from_the_cell's_pressure_r2SCAN_ang3": -0.4, "clean_fault_r2SCAN": {"energy_mJ_per_m2": 336, "expansion_along_the_normal_ang": 0.08, "volume_for_each_site_ang3": 15.36}, "perfect_crystal_r2SCAN": {"space_group": "Fm-3m (225)", "unstrained_cell_to_which_the_indices_refer": {"a_ang": 3.942, "b_ang": 3.942, "c_ang": 3.942, "alpha": 90.0, "beta": 90.0, "gamma": 90.0}, "bulk_modulus_at_fixed_shape_and_sites_GPa": 271}, "structures_r2SCAN": {"about": "The atoms are those nearest the guest, in Å from it, with z along the fault's normal.", "cell_ang": [[8.361, -4.827, 0.0], [0.0, 9.655, 0.0], [0.0, 0.0, 25.116]], "at_a_height_of_-1.17_ang": ["Mo 0.000 0.000 0.000", "Pt 1.367 0.789 -2.247", "Pt 0.000 -1.578 -2.247", "Pt -1.367 0.789 -2.247", "Pt 1.369 2.388 -0.018", "Pt 2.752 -0.008 -0.018", "Pt -1.383 -2.380 -0.018", "Pt 1.383 -2.380 -0.018", "Pt -2.752 -0.008 -0.018", "Pt -1.369 2.388 -0.018", "Pt 1.384 0.799 2.251", "Pt 0.000 -1.598 2.251", "Pt -1.384 0.799 2.251", "Pt -2.801 -1.617 2.308", "Pt 2.801 -1.617 2.308", "Pt 0.000 3.235 2.308", "Pt -2.815 -1.625 -2.321", "Pt 2.815 -1.625 -2.321", "Pt 0.000 3.251 -2.321", "Pt 0.000 0.000 4.584", "Pt 4.171 2.408 -0.029", "Pt 0.000 -4.816 -0.029", "Pt -4.171 2.408 -0.029", "Pt -1.396 -0.806 -4.551", "Pt 0.000 1.611 -4.551", "Pt 1.396 -0.806 -4.551", "Pt 2.764 3.212 -2.322", "Pt 4.164 0.787 -2.322", "Pt -1.400 -4.000 -2.322", "Pt 1.400 -4.000 -2.322"], "at_the_reference": ["Mo 0.000 0.000 0.000", "Pt 1.370 0.791 -2.232", "Pt -1.370 -0.791 2.232", "Pt 1.370 -0.791 2.232", "Pt 0.000 -1.582 -2.232", "Pt 0.000 1.582 2.232", "Pt -1.370 0.791 -2.232", "Pt 1.373 2.378 0.000", "Pt 2.745 0.000 0.000", "Pt -1.373 -2.378 0.000", "Pt 1.373 -2.378 0.000", "Pt -2.745 0.000 0.000", "Pt -1.373 2.378 0.000", "Pt 2.815 1.625 2.282", "Pt -2.815 -1.625 -2.282", "Pt 0.000 -3.250 2.282", "Pt 2.815 -1.625 -2.282", "Pt -2.815 1.625 2.282", "Pt 0.000 3.250 -2.282", "Pt -4.165 -0.788 2.270", "Pt 2.765 3.213 -2.270", "Pt -2.765 -3.213 2.270", "Pt 4.165 0.788 -2.270", "Pt -1.400 -4.001 -2.270", "Pt 2.765 -3.213 2.270", "Pt 1.400 -4.001 -2.270", "Pt 4.165 -0.788 2.270", "Pt -4.165 0.788 -2.270", "Pt -1.400 4.001 2.270", "Pt -2.765 3.213 -2.270"]}, "run_times": ["r²SCAN relaxation of the perfect crystal, in the DFT code (1 atoms): 16 s on 8 vCPUs (AMD EPYC).", "r²SCAN relaxation of a fault, with single points of it and of the perfect crystal, in the DFT code (11 atoms): 445 s on 16 vCPUs (AMD EPYC).", "a search of a guest's sites and forms on the learned potential PET-MAD (132 atoms): 44 s on 16 vCPUs (Intel Xeon).", "r²SCAN runs of the wide cell without a guest, in the DFT code, 2 runs (132 atoms): 146 to 540 s each on 16 vCPUs (AMD EPYC, Intel Xeon).", "r²SCAN relaxation and single point of a guest at one site, in the DFT code, 5 runs (132 atoms): 1,481 to 4,751 s each on 16 vCPUs (AMD EPYC, AMD EPYC 9755, Intel Xeon).", "PBEsol search for the perfect crystal's volume, in the DFT code (1 atoms): 5 s on 8 vCPUs (AMD EPYC).", "PBEsol single points on r²SCAN's structures, in the DFT code, 3 runs (132 atoms): 455 to 1,164 s each on 16 vCPUs (AMD EPYC 9755, Intel Xeon).", "RPBE search for the perfect crystal's volume, in the DFT code (1 atoms): 5 s on 8 vCPUs (AMD EPYC).", "RPBE single points on r²SCAN's structures, in the DFT code, 3 runs (132 atoms): 478 to 2,937 s each on 16 vCPUs (AMD EPYC 9755, Intel Xeon, Intel Xeon Platinum 8488C)."]}